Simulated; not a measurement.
{"formula": "Tl2BaMo2O8", "space_group": "R-3m", "property": "orbital make-up of the electronic states", "method": {"name": "r²SCAN, with Löwdin's projections of the states", "program": "our DFT code", "known_error": "In our tests on 61 crystals, our DFT code and VASP agreed within 0.05 eV on a centre and 1 point on a share nine times in ten, but another choice of orbitals often changes a share by 10 to 60% of itself, and typically moves a centre by 0.1 eV, or by 0.3 for an early metal's d and 0.7 for a metal's p."}, "notes": ["Our DFT code projects the states on free atoms' orbitals, made orthogonal by Löwdin's method, and our own script averages over energy, so counts and shares are approximate.", "A shell's centre is the mean energy of the middle 80% of its filled states, over all its element's atoms, and its marks are the means around their 10% and 90% points. Its count includes its share of the bonds, so a formally empty shell has one too.", "What a shell has below the lowest energy that is counted, as in the 2s bands of N, O and F, is left out, so its count can be short.", "Energies are from the valence-band top, and states are counted down to −12 eV, or −17 for Tl 6s and Ba 5p. A shell may have gaps between its marks, so its centre is a mean and needn't be a level. Weight in a distant band can pull a mark far out, and the centre too.", "The shares of the highest filled and the lowest empty state are means over any states that are degenerate with them. Those within 0.3 eV can differ, since a flatter band nearby can outweigh that state.", "The rest of the states lies in shells that aren't named, such as most elements' outer s, or in no orbital, as between the atoms. Most metals' empty p shells aren't projected on, so their neighbours' counts and shares take in part of that weight.", "The empty d shell of Ba is projected on for the shares, and not for the counts.", "The d shell of Ba is wide enough to take in part of the neighbours' states, so its weight in the filled states can be too high.", "These states are calculated without spin–orbit coupling, which would split Ba 5p and Tl 6p.", "The remaining notes are on the crystal's structure and ground state.", "In a wide-gap oxide of Ti, V, Nb, Ta, Mo or W, the gap in r²SCAN is typically 0 to 15% below the measured edge of absorption, by our tests."], "structure": {"cell": {"a": 6.061, "c": 22.039}, "sites": [["Tl", "6c", 0, 0, 0.1944], ["Ba", "3a", 0, 0, 0], ["Mo", "6c", 0, 0, 0.4018], ["O", "6c", 0, 0, 0.322], ["O", "18h", 0.1602, 0.8398, 0.5727]], "relaxed_in": "r²SCAN", "starting_structure": "a calculated one from the Materials Cloud three-dimensional crystals database, as copied in the data set Massive Atomic Diversity"}, "values": {"filled_shells": {"Tl 6s": {"electrons_per_atom": 1.8, "centre_eV": -2.35, "lower_mark_eV": -5.1, "upper_mark_eV": -0.3}, "Tl 6p": {"electrons_per_atom": 0.5, "centre_eV": -3.22, "lower_mark_eV": -4.9, "upper_mark_eV": -1.3}, "Ba 5p": {"electrons_per_atom": 5.9, "centre_eV": -10.69, "lower_mark_eV": -10.8, "upper_mark_eV": -9.9}, "Mo 4d": {"electrons_per_atom": 3.5, "centre_eV": -3.93, "lower_mark_eV": -4.6, "upper_mark_eV": -3.1}, "O 2p": {"electrons_per_atom": 4.8, "centre_eV": -2.23, "lower_mark_eV": -4.2, "upper_mark_eV": -1.0}}, "shares_within_0.3_eV_of_the_valence_band_top_percent": {"O 2p": 55, "Tl 6s": 40, "Mo 4d": 1, "Tl 6p": 1, "the rest": 3}, "shares_within_0.3_eV_of_the_conduction_band_bottom_percent": {"Mo 4d": 49, "O 2p": 28, "Tl 6p": 16, "Ba 5d": 1, "the rest": 6}, "shares_of_the_highest_filled_state_percent": {"O 2p": 56, "Tl 6s": 40, "Tl 6p": 1, "the rest": 3}, "shares_of_the_lowest_empty_state_percent": {"Mo 4d": 46, "O 2p": 23, "Tl 6p": 20, "Tl 6s": 1, "the rest": 10}}, "ground_state": {"method": "r²SCAN", "program": "our DFT code", "energy_above_hull_meV_per_atom": 12, "magnetic_order": "none"}, "notes_on_the_results": {"notes": ["The highest energy at which Ba 5p holds most of the states is −10.46 eV, and the next band begins 1.10 eV above that."]}, "run_times": {"this_property": ["Our DFT code, r²SCAN single point with density of states, 2 runs (13 atoms, 5×5×5 k-mesh, 11×11×11 k-mesh for the density of states): 15 to 28 s each on 16 vCPUs.", "Of these, the runs added for the analysis of the shells (methods run: r²SCAN) used 4.0 vCPU-minutes.", "Of these, the runs added for the analysis of the band edges (methods run: r²SCAN) used 7.5 vCPU-minutes.", "A calculation may also rest on runs that weren't added for it."]}}